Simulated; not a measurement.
{"formula": "HfCu4Ag", "space_group": "F-43m", "property": "electric field gradients and quadrupole couplings", "method": {"name": "r²SCAN", "program": "dft", "known_error": "In our tests on 74 crystals, 83 quadrupole couplings of various elements lay typically 10% from the measured ones, and within 25% four times in five, though small ones can be far off."}, "notes": ["The gradients are for atoms at rest. Vzz is the tensor's principal value of largest size. A coupling is the size of eQVzz/h, for the isotope's tabulated quadrupole moment Q (Stone, IAEA, INDC(NDS)-0833, 2021).", "Spin–orbit coupling is left out, which can move the gradients at and beside Hf. In our tests it moved some heavy elements' by next to nothing, and Bi's in Bi₂Se₃ by over half."], "structure": {"cell": {"a": 6.903}, "sites": [["Hf", "4a", 0, 0, 0], ["Cu", "16e", 0.6246, 0.6246, 0.6246], ["Ag", "4c", 0.25, 0.25, 0.25]], "relaxed_in": "r²SCAN", "starting_structure": "a calculated one from the Open Quantum Materials Database"}, "values": {"sites": {"Hf": {"Vzz_1e21_V_per_m2": 0.0}, "Cu": {"Vzz_1e21_V_per_m2": -5.38, "asymmetry": 0.0, "Vzz_axis": "along ⟨111⟩", "isotope": "63Cu", "quadrupole_coupling_size_MHz": 28.6, "highest_NQR_line_MHz": 14.3}, "Ag": {"Vzz_1e21_V_per_m2": 0.0}}}, "ground_state": {"method": "r²SCAN", "program": "dft", "energy_above_hull_meV_per_atom": 0, "magnetic_order": "none"}, "notes_on_the_results": {"notes": ["Among the atoms of Cu, Vzz lies along 4 different directions.", "By Löwdin's projections, Cu's d orbitals hold 9.73 electrons, and dxy + dx²−y² − (dxz + dyz)/2 − dz² is −0.03, with z along the axis of Vzz. These counts move charge from anions to cations, so they compare only between sites with like neighbours, and to about 0.03 electron. A positive imbalance makes Vzz more positive, but uneven p orbitals, which aren't counted, often outweigh it."]}, "run_times": {"this_property": ["r²SCAN single point with electric field gradients, 2 runs (6 atoms): 17 s (13×13×13 k-mesh) and 30 s (17×17×17 k-mesh) on 4 vCPUs (AMD EPYC).", "r²SCAN single point (6 atoms, 10×10×10 k-mesh): 13 s on 4 vCPUs (AMD EPYC).", "Together these used 4.0 vCPU-minutes."]}}